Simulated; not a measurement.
{"formula": "NaNb6O15F", "space_group": "Amm2", "property": "refractive index and optical absorption", "method": {"name": "r²SCAN by independent particles, moved to HSE06's gap, without excitons, local fields, phonons or spin–orbit coupling", "program": "dft", "known_error": "In our tests on 54 crystals with direct gaps over 1.2 eV, it missed the refractive index measured below the gap by 3% on average, while Abbe numbers were about a quarter too high, and absorption near the edge was often only half the measured."}, "notes": ["The onsets share the error of HSE06's gap. In our tests on 25 oxides of early transition metals to which it gave 2 to 4 eV, HSE06 missed the measured gap, mostly an edge of absorption, by 0.4 eV on average, and was usually too wide.", "The remaining notes are on the crystal's structure and ground state.", "The gap in r²SCAN is typically 20 to 30% too narrow, by our tests."], "structure": {"cell": {"a": 3.891, "b": 10.347, "c": 14.726}, "sites": [["Na", "2a", 0, 0, 0], ["Nb", "2b", 0.5, 0, 0.1862], ["Nb", "2b", 0.5, 0, 0.4052], ["Nb", "4e", 0.5, 0.1794, 0.8471], ["Nb", "4e", 0.5, 0.1836, 0.593], ["O", "2a", 0, 0, 0.1822], ["O", "2b", 0.5, 0, 0.5417], ["O", "2b", 0.5, 0, 0.8917], ["O", "4d", 0, 0.1759, 0.5888], ["O", "4d", 0, 0.1767, 0.8647], ["O", "4e", 0.5, 0.1187, 0.2954], ["O", "4e", 0.5, 0.1325, 0.0906], ["O", "4e", 0.5, 0.1497, 0.7214], ["O", "4e", 0.5, 0.187, 0.4485], ["F", "2a", 0, 0, 0.4048]], "relaxed_in": "r²SCAN", "starting_structure": "a calculated one from the Materials Project"}, "values": {"refractive_index_at_long_wavelengths": 2.25, "electronic_permittivity": 5.08, "refractive_index_at_589_nm": 2.36, "refractive_index_at_589_nm_by_polarisation": {"along a": 2.49, "along b": 2.28, "along c": 2.29}, "birefringence_at_long_wavelengths": 0.157, "birefringence_at_589_nm": 0.204, "abbe_number": 16, "onset_of_direct_absorption_at_1_per_μm_eV": 3.77, "onset_above_band_gap_eV": 0.75, "onset_of_direct_absorption_at_10_per_μm_eV": 3.98, "direct_absorption_at_589_nm_per_μm": 0, "efficiency_of_an_ideal_solar_cell_0.5_μm_thick_by_direct_absorption_percent": 0.3}, "ground_state": {"method": "r²SCAN", "program": "dft", "energy_above_hull_meV_per_atom": 54, "magnetic_order": "none"}, "notes_on_the_results": {"notes": ["Every transition is moved up by 0.93 eV, which makes the least direct gap 3.65 eV, as in HSE06. The band gap in HSE06 is 3.02 eV, and without phonons nothing is absorbed between the two.", "The transition across r²SCAN's least direct gap, at Γ, is weak: its Kane energy 2|p|²/m is 0.06 eV, as a mean over polarisations (0.17 along a, 0.00 along b and 0.00 along c). The first transition at that point whose mean Kane energy is 1 eV or more lies 0.19 eV higher.", "Some polarisation reaches 1 per μm at 3.71 eV, and at 3.84 eV all of them do, a spread of 0.13 eV. By axis, it is first reached at 3.71 eV along a, 3.78 eV along b and 3.84 eV along c.", "Up to 11 eV, the mean ε₂, smoothed, has peaks of 7.9 at 6.0 eV and 4.5 at 9.7 eV.", "Sunlight (AM1.5G) offers 1.7 mA/cm² above the band gap of 3.02 eV, of which a film 500 nm thick on a mirror, with no reflection at its front, absorbs 0.1 by direct transitions. With only the radiative loss of a perfect absorber with that gap, a film's efficiency would be 0.3%. With so indirect a gap a real film also absorbs with a phonon's help, as silicon does, and could be far more efficient."]}, "run_times": {"this_property": ["HSE06 single point with band energies (23 atoms, 54 k-points, bands at 5 k-points): 77 s on 16 vCPUs (AMD EPYC).", "r²SCAN single point with independent-particle optics, 2 runs (23 atoms, 72 k-points): 54 s (1 k-point for the optics, 66 empty bands) and 17 min (96 empty bands) on 4 vCPUs (AMD EPYC).", "Together these used 94 vCPU-minutes."]}}